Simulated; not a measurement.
{"formula": "Na2FeTcF8", "space_group": "Cmmm", "property": "refractive index and optical absorption", "method": {"name": "r²SCAN+U by independent particles, moved to HSE06's gap, without excitons, local fields, phonons or spin–orbit coupling", "program": "dft", "known_error": "We have no test on magnets, and in our tests on 54 other crystals with direct gaps over 1.2 eV, it missed the refractive index measured below the gap by 3% on average."}, "notes": ["In a magnet one shift for all transitions is crude, and those within an ion's own shell, which colour many such crystals, are missing.", "The onsets share the error of HSE06's gap. In our tests on 44 magnetic insulators of 3d metals, HSE06 missed the measured gap, mostly an edge of absorption, by 0.7 eV on average, and was usually too wide.", "Coordinates of k are in the reciprocal axes of the conventional cell.", "The remaining notes are on the crystal's structure and ground state.", "r²SCAN+U can choose the wrong magnetic order, or give one to a crystal that really has none."], "caution": "The crystal's structure or ground state is in some doubt; see the notes after the results.", "structure": {"cell": {"a": 6.83, "b": 7.163, "c": 6.672}, "sites": [["Na", "4k", 0, 0, 0.2412], ["Fe", "2b", 0.5, 0, 0], ["Tc", "2c", 0.5, 0, 0.5], ["F", "4g", 0.2235, 0, 0], ["F", "4h", 0.2171, 0, 0.5], ["F", "8n", 0, 0.3209, 0.2794]], "relaxed_in": "r²SCAN+U (U = 2.5 eV on Fe)", "starting_structure": "a calculated one from the Alexandria database"}, "values": {"refractive_index_at_long_wavelengths": 1.53, "electronic_permittivity": 2.34, "refractive_index_at_589_nm": 1.55, "refractive_index_at_589_nm_by_polarisation": {"along a": 1.55, "along b": 1.5, "along c": 1.61}, "birefringence_at_long_wavelengths": 0.081, "birefringence_at_589_nm": 0.104, "abbe_number": null, "onset_of_direct_absorption_at_1_per_μm_eV": 3.58, "onset_above_band_gap_eV": 1.36, "onset_of_direct_absorption_at_10_per_μm_eV": 3.69, "direct_absorption_at_589_nm_per_μm": 0, "efficiency_of_an_ideal_solar_cell_0.5_μm_thick_by_direct_absorption_percent": 0.5}, "ground_state": {"method": "r²SCAN+U", "program": "dft", "energy_above_hull_meV_per_atom": 38, "magnetic_order": "ferrimagnetic", "kind_of_order_is_decided_in_this_method": false}, "notes_on_the_results": {"notes": ["Every transition is moved up by 0.82 eV, which makes the least direct gap 3.58 eV, as in HSE06. The band gap in HSE06 is 2.22 eV, and without a phonon or the flip of a spin nothing is absorbed between the two.", "The transition across r²SCAN+U's least direct gap, at a point near k = (0.45, 0, 0.5), is weak: its Kane energy 2|p|²/m is 0.34 eV, as a mean over polarisations (0.00 along a, 0.00 along b and 1.0 along c). No transition at that point up to 3.0 eV higher has a mean Kane energy of 1 eV.", "Some polarisation reaches 1 per μm at 3.58 eV, and each has done so by 5.11 eV. But they don't all reach it at once until 6.02 eV. By axis, it is first reached at 5.10 eV along a, 4.89 eV along b and 3.58 eV along c.", "Up to 11 eV, the mean ε₂, smoothed by 0.1 eV, has 5 peaks, of which the lowest in energy and the most prominent are 0.76 at 3.7 eV, 2.0 at 7.0 eV, 2.1 at 8.7 eV and 3.4 at 9.5 eV.", "The mean index rises by 0.0194 from 656 to 486 nm, for an Abbe number of 28.5, which doesn't count, since with the flip of a spin the crystal could absorb some of that light across its band gap.", "Sunlight (AM1.5G) offers 10.3 mA/cm² above the band gap of 2.22 eV, of which a film 500 nm thick on a mirror, with no reflection at its front, absorbs 0.3 by direct transitions. With only the radiative loss of a perfect absorber with that gap, a film's efficiency would be 0.5%.", "The remaining notes are on the crystal's structure and ground state.", "The magnetic order is undecided, since the lowest states are too close to rank with confidence.", "The crystal has moments on Tc, which has no U, and in our tests on such compounds the gap in r²SCAN+U was typically a third of HSE06's."]}, "run_times": {"this_property": ["HSE06 single point with band energies (12 atoms, 45 k-points, bands at 6 k-points, spin-polarised): 12 s on 16 vCPUs (AMD EPYC).", "r²SCAN+U single point with independent-particle optics (12 atoms, 256 k-points, 99 bands, k·p interpolation between the k-points, spin-polarised): 2.0 min on 4 vCPUs (Intel Xeon).", "r²SCAN+U single point with independent-particle optics (12 atoms, 256 k-points, 1 k-point for the optics, 30 empty bands, spin-polarised): 21 s on 16 vCPUs (Intel Xeon).", "Together these used 17 vCPU-minutes."]}}